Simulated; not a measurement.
{"formula": "Ba2GeAs2", "space_group": "P2_1/c", "property": "band gap", "method": {"name": "HSE06, without phonons or spin–orbit coupling, but for the values that name the coupling", "program": "dft"}, "notes": ["HSE06's band edges were sought on its k-mesh, at points where the ground state's bands lie at or near their edges, and where its own levels pointed to a narrower gap. So a place that symmetry doesn't fix is usually taken from those bands, and is only rough.", "Coordinates of k are in the reciprocal axes of the conventional cell."], "structure": {"cell": {"a": 8.743, "b": 9.69, "c": 7.662, "beta": 106.04}, "sites": [["Ba", "4e", 0.0034, 0.1418, 0.2577], ["Ba", "4e", 0.4824, 0.6625, 0.1022], ["Ge", "4e", 0.3604, 0.0318, 0.9756], ["As", "4e", 0.2363, 0.6003, 0.6637], ["As", "4e", 0.2436, 0.099, 0.6671]], "relaxed_in": "r²SCAN+rVV10", "starting_structure": "a calculated one from the Materials Project"}, "values": {"band_gap_eV": 0.92, "gap_type": "indirect", "valence_top_at": "Γ", "conduction_bottom_at": "near k = (0.13, 0, −0.35)", "least_direct_gap_eV": 1.17, "least_direct_gap_at": "near k = (0.13, 0, −0.28)", "band_gap_with_spin_orbit_eV": 0.91}, "ground_state": {"method": "r²SCAN+rVV10", "program": "dft", "energy_above_hull_meV_per_atom": 0, "band_gap_eV": 0.68, "magnetic_order": "none"}, "notes_on_the_results": {"notes": ["At their nearest, the two edges' k-points lie 0.29 Å⁻¹ apart.", "The gap with spin–orbit coupling is HSE06's, less the 0.01 eV that the coupling takes from the gap in r²SCAN on this structure."], "on_the_method": {"known_error": "In our tests on 27 semiconductors to which it gave under 1 eV, HSE06 missed the measured gap by 0.2 eV on average."}}, "run_times": {"this_property": ["HSE06 single point with band energies (20 atoms, 24 k-points, bands at 2 k-points): 41 s on 32 vCPUs (AMD EPYC).", "r²SCAN single point (20 atoms, 16 k-points): 16 s on 4 vCPUs (AMD EPYC).", "r²SCAN single point (20 atoms, 72 k-points): 14 s on 16 vCPUs (AMD EPYC).", "r²SCAN single point with band energies, 3 runs (20 atoms, 40 k-points): from 13 s (bands at 29 k-points) to 34 s (bands at 99 k-points) on 16 vCPUs (AMD EPYC), summing to 62 s.", "r²SCAN+SOC single point with band energies (20 atoms, 24 k-points, with a search for the band edges over many further k-points): 42 s on 16 vCPUs (AMD EPYC).", "Together these used 54 vCPU-minutes.", "Of these, the runs added for a study of the band edges with spin–orbit coupling (methods run: r²SCAN, r²SCAN+SOC) used 33 vCPU-minutes.", "A calculation may also rest on runs that weren't added for it."]}}